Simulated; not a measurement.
{"formula": "SrCaTe2", "space_group": "P4/mmm", "property": "refractive index and optical absorption", "method": {"name": "r²SCAN+rVV10 by independent particles, moved to HSE06's gap, without excitons, local fields, phonons or spin–orbit coupling", "program": "dft", "known_error": "In our tests on 54 crystals with direct gaps over 1.2 eV, it missed the refractive index measured below the gap by 3% on average, while Abbe numbers were about a quarter too high, and absorption near the edge was often only half the measured."}, "notes": ["If p, d or f levels of Te form a band edge, spin–orbit coupling mixes them, which can brighten a weak or forbidden transition, though not one that parity forbids, and can shrink the spread between polarisations.", "The onsets share the error of HSE06's gap. In our tests on 150 semiconductors to which it gave 1 to 4 eV, HSE06 missed the measured gap by 0.3 eV on average, and was up to about 1 eV too narrow in ionic ones.", "The remaining notes are on the crystal's structure and ground state.", "The gap in r²SCAN+rVV10 is typically 20 to 30% too narrow, by our tests.", "With spin–orbit coupling a gap in r²SCAN+rVV10 is usually too narrow, so it needn't be nearer the real one than the gap without."], "caution": "Some of these results are doubtful; see the notes after them.", "structure": {"cell": {"a": 4.609, "c": 6.517}, "sites": [["Sr", "1a", 0, 0, 0], ["Ca", "1d", 0.5, 0.5, 0.5], ["Te", "1b", 0, 0, 0.5], ["Te", "1c", 0.5, 0.5, 0]], "relaxed_in": "r²SCAN+rVV10", "starting_structure": "a calculated one from the Alexandria database"}, "values": {"refractive_index_at_long_wavelengths": 2.38, "electronic_permittivity": 5.67, "refractive_index_at_589_nm": 2.56, "birefringence_at_long_wavelengths": 0.001, "birefringence_at_589_nm": 0.001, "abbe_number": null, "onset_of_direct_absorption_at_1_per_μm_eV": 3.19, "onset_above_band_gap_eV": 0.82, "onset_of_direct_absorption_at_10_per_μm_eV": 3.38, "direct_absorption_at_589_nm_per_μm": 0, "efficiency_of_an_ideal_solar_cell_0.5_μm_thick_by_direct_absorption_percent": 2.6}, "ground_state": {"method": "r²SCAN+rVV10", "program": "dft", "energy_above_hull_meV_per_atom": 22, "magnetic_order": "none"}, "notes_on_the_results": {"notes": ["Every transition is moved up by 0.39 eV, which makes the least direct gap 2.37 eV, as in HSE06. That is also its band gap.", "The transition across r²SCAN+rVV10's least direct gap, at Γ, is weak: its Kane energy 2|p|²/m is 0.04 eV, as a mean over polarisations (0.06 across c and 0.00 along c). That is summed over the 3 transitions within about 0.03 eV of the lowest. The first transition at that point whose mean Kane energy is 1 eV or more lies 0.94 eV higher.", "Direct absorption that is under 1 per μm, but can still matter in a thick piece, begins at the least direct gap of 2.37 eV.", "Some polarisation reaches 1 per μm at 3.16 eV, and at 3.25 eV all of them do, a spread of 0.09 eV. By axis, it is first reached at 3.16 eV across c and 3.25 eV along c.", "Up to 9 eV, the mean ε₂, smoothed by 0.1 eV, has peaks of 9.1 at 5.7 eV and 8.8 at 6.6 eV.", "The mean index rises by 0.1598 from 656 to 486 nm, for an Abbe number of 9.8, which doesn't count, since the crystal absorbs at or near those wavelengths.", "Sunlight (AM1.5G) offers 7.9 mA/cm² above the band gap of 2.37 eV, of which a film 500 nm thick on a mirror, with no reflection at its front, absorbs 1.4. With only the radiative loss of a perfect absorber with that gap, a film's efficiency would be 2.6%.", "Spin–orbit coupling, which is left out, narrows the least direct gap by 0.31 eV, and may move the onsets by as much. The absorption at 589 nm could then be much stronger. A solar cell's efficiency could be far from this one.", "The remaining notes are on the crystal's structure and ground state.", "Another structure of this formula, one from Alexandria in space group R-3m, lies 16 meV per atom below the crystal."]}, "run_times": {"this_property": ["HSE06 single point with band energies (4 atoms, 64 k-points, bands at 1 k-point): 5 s on 16 vCPUs (AMD EPYC).", "r²SCAN+rVV10 single point with independent-particle optics (4 atoms, 108 k-points, 61 bands, k·p interpolation between the k-points): 27 s on 4 vCPUs (AMD EPYC).", "r²SCAN+rVV10 single point with independent-particle optics (4 atoms, 108 k-points, 1 k-point for the optics, 19 empty bands): 7 s on 4 vCPUs (AMD EPYC).", "Together these used 3.6 vCPU-minutes."]}}